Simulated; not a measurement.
{"formula": "Sr2CoWO6", "space_group": "P-1", "property": "pair of antisites", "of": {"defect": "Co and W on each other's sites", "charge": 0}, "method": {"name": "r²SCAN+U (U = 2.3 eV on Co and 3 eV on W) supercell, relaxed in a fixed cell", "program": "dft", "known_error": "It wasn't checked against measurement; in our tests larger cells changed it by up to 0.52 eV, and may change it by more where the two atoms aren't neighbours or leave their sites."}, "notes": ["Two nearby atoms of unlike elements, from among Co, Sr and W, were exchanged in an antiferromagnetic supercell of 80 atoms that repeats every 11.2 Å, and all atoms were relaxed in the fixed cell.", "Only the neutral defect was calculated, though in a crystal with a gap a charged one may cost less.", "The values leave out spin–orbit coupling.", "The remaining notes are on the crystal's structure and ground state.", "The crystal's structure is within 0.1 Å of space group C2/m.", "In our tests on oxides, the gap in r²SCAN with a U missed measured ones by 0.5 eV on average, and was about as often too wide as too narrow.", "r²SCAN+U can choose the wrong magnetic order, or give one to a crystal that really has none.", "With a U, an order of the d orbitals can distort a crystal far more than it really does."], "caution": "Some of these results are doubtful; see the notes after them.", "structure": {"cell": {"a": 5.595, "b": 5.601, "c": 5.607, "alpha": 119.5, "beta": 90.37, "gamma": 119.93}, "sites": [["Sr", "2i", 0.2517, 0.4986, 0.7463], ["Co", "1a", 0, 0, 0], ["W", "1f", 0.5, 0, 0.5], ["O", "2i", 0.2243, 0.9924, 0.7031], ["O", "2i", 0.2674, 0.9499, 0.2039], ["O", "2i", 0.2888, 0.5213, 0.2874]], "relaxed_in": "r²SCAN+U (U = 2.3 eV on Co and 3 eV on W)", "starting_structure": "a calculated one from the Materials Project"}, "values": {"energy_to_exchange_two_nearby_atoms_eV": 3.19}, "ground_state": {"method": "r²SCAN+U", "program": "dft", "energy_above_hull_meV_per_atom": 0, "magnetic_order": "antiferromagnetic"}, "notes_on_the_results": {"notes": ["Those differ slightly, which adds to the error of any difference between the runs, and can by itself fail a check.", "The cheapest pair is Co–W (3.97 Å), whose exchange takes 3.19 eV.", "The mean distance to the atoms that were nearest to each site goes from 2.09 to 1.97 Å with W on Co's site (6 O, which end at 1.83 to 2.02 Å) and from 1.92 to 2.01 Å with Co on W's site (6 O, which end at 1.92 to 2.27 Å). The distances that shorten by 0.4 Å or more, to under 3.6 Å, are 1 O–Sr from 2.97 to 2.57 Å and 1 O–O from 4.01 to 3.56 Å.", "The exchanged atoms' moments: W +0.4 μB, against +0.0 on its own site; Co −1.9 μB, against −2.6 on its own site. Each is counted in a sphere whose size follows the atom's shortest bond, so part of a change can come from that. It has a net moment of 2.00 μB. The crystal's gap in r²SCAN+U is 2.53 eV, and the swap leaves 2.0 electrons in it, about 0.3 eV above the valence band, and 1.0 electrons in it, about 0.9 eV above the valence band, and 1.0 empty states in it, about 1.9 eV above the valence band. Further filled levels lie up to about 0.3 eV above the valence band.", "With a U, electrons can settle in several states. Those beside the swap weren't fully searched, and no start moved an electron between atoms, so a lower state may have been missed.", "The swap is set against the supercell relaxed without it, which lies 0.04 eV under the undistorted crystal. One Sr lies 6.6 Å away, about as far as the supercell reaches, yet its bond to one O, which is 4.4 Å from the defect, goes from 2.72 to 2.93 Å. So the distortion may be that of the defect and its copies together, and a lone one's may differ. A learned potential (PET-OMat) finds the crystal itself ready to distort, as DFT does, so DFT started from the undistorted crystal. Other minima weren't looked for, and one may be lower. Also relaxed: Co–W (3.95 Å), 0.02 eV higher; Co–Sr (3.42 Å), 0.31 eV higher; Co–Sr (3.45 Å), 0.42 eV higher; Co–Sr (3.43 Å), 0.54 eV higher; Sr–W (3.44 Å), 4.64 eV higher; Sr–W (3.47 Å), 5.51 eV higher; Sr–W (3.42 Å), 5.66 eV higher.", "The remaining notes are on the crystal's structure and ground state.", "The crystal's relaxation began in space group I4/m with 10 atoms in the primitive cell, and didn't keep that symmetry."]}, "run_times": {"this_property": ["The learned potential PET-OMat, relaxations of a supercell with an antisite pair (80 atoms, 8 defect positions): 95 s on 16 vCPUs (AMD EPYC).", "r²SCAN+U relaxation in a fixed cell, 10 runs (80 atoms, 8 k-points, spin-polarised): from 2.1 min (5 steps) to 14 min (25 steps) on 16 vCPUs (AMD EPYC), summing to 84 min.", "r²SCAN+U single point, 18 runs (spin-polarised): from 9 s (20 atoms, 32 k-points) to 5.8 min (80 atoms, 8 k-points) on 16 vCPUs (AMD EPYC), summing to 48 min.", "r²SCAN+U single point, with its SCF unconverged, 2 runs (80 atoms, 8 k-points, spin-polarised): 13 to 18 min each on 16 vCPUs (AMD EPYC).", "r²SCAN+U single point, 2 runs (80 atoms, 8 k-points, spin-polarised): 13 to 19 min each on 32 vCPUs (Intel Xeon).", "r²SCAN+U relaxation in a fixed cell, with its SCF unconverged (80 atoms, 8 k-points, spin-polarised, 11 steps): 68 min on 16 vCPUs (AMD EPYC).", "r²SCAN+U relaxation in a fixed cell (80 atoms, 8 k-points, spin-polarised, 21 steps): 2.4 h on 32 vCPUs (AMD EPYC).", "Together these used 156 vCPU-hours.", "Its runs, timed or not, include those on the perfect crystal."]}}